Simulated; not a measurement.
{"formula": "Nd4Ge3S12", "space_group": "R3c", "property": "band gap", "method": {"name": "HSE06, without phonons or spin–orbit coupling", "program": "our DFT code", "known_error": "In our tests on six semiconductors with 4f electrons in the core, HSE06's gap was narrower than the measured one, mostly an edge of absorption, by 0.35 eV on average and by up to 0.6."}, "notes": ["HSE06's band edges were sought on its k-mesh, at points where the ground state's bands lie at or near their edges, and where its own levels pointed to a narrower gap. So a place that symmetry doesn't fix is usually taken from those bands, and is only rough.", "Real 4f levels can lie within the gap, and absorb light below it.", "Coordinates of k are in the reciprocal axes of the conventional cell.", "The remaining notes are on the crystal's structure and ground state.", "Nd is calculated as trivalent, with its 4f electrons held in the core, so their moment and levels are left out. Its PAW file is pslibrary's, regenerated with an added f projector that was set by agreement with VASP."], "values": {"band_gap_eV": 2.95, "gap_type": "indirect", "valence_top_at": "Γ", "conduction_bottom_at": "near k = (0, 0.67, 0.05)", "least_direct_gap_eV": 3.0, "least_direct_gap_at": "near k = (0.33, 0.08, 0)"}, "measured": ["Measured: band gap 2.62 eV (trigonal)."], "structure": {"cell": {"a": 19.434, "c": 7.998}, "sites": [["Nd", "6a", 0, 0, 0], ["Nd", "18b", 0.0051, 0.2334, 0.2116], ["Ge", "18b", 0.1466, 0.4675, 0.3268], ["S", "18b", 0.0635, 0.3933, 0.526], ["S", "18b", 0.0872, 0.2016, 0.5034], ["S", "18b", 0.1237, 0.0609, 0.25], ["S", "18b", 0.1527, 0.3792, 0.1643]], "relaxed_in": "r²SCAN", "starting_structure": "a calculated one from the Materials Project"}, "ground_state": {"method": "r²SCAN", "program": "our DFT code", "energy_above_hull_meV_per_atom": 0, "band_gap_eV": 2.38, "magnetic_order_without_4f_moments": "none"}, "notes_on_the_results": {"notes": ["At their nearest, the two edges' k-points lie 0.25 Å⁻¹ apart."]}, "run_times": {"this_property": ["Our DFT code, HSE06 single point with band energies (38 atoms, 3×3×3 k-mesh, bands at 5 k-points): 11 min on 32 vCPUs (AMD EPYC)."]}}